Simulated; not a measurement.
{"formula": "HfTa2", "space_group": "P6_3/mmc", "property": "electric field gradients and quadrupole couplings", "method": {"name": "r²SCAN", "program": "dft", "known_error": "In our tests on 74 crystals, 83 quadrupole couplings of various elements lay typically 10% from the measured ones, and within 25% four times in five, though small ones can be far off."}, "notes": ["The gradients are for atoms at rest. Vzz is the tensor's principal value of largest size. A coupling is the size of eQVzz/h, for the isotope's tabulated quadrupole moment Q (Stone, IAEA, INDC(NDS)-0833, 2021). A site's number counts its element's sites in the structure's order.", "Spin–orbit coupling is left out, which can move the gradients at and beside Hf and Ta. In our tests it moved some heavy elements' by next to nothing, and Bi's in Bi₂Se₃ by over half."], "caution": "Some of these results are doubtful; see the notes after them.", "structure": {"cell": {"a": 5.537, "c": 8.902}, "sites": [["Hf", "4f", "1/3", "2/3", 0.0631], ["Ta", "2a", 0, 0, 0], ["Ta", "6h", 0.8292, 0.6584, 0.25]], "relaxed_in": "r²SCAN", "starting_structure": "a calculated one from the Open Quantum Materials Database"}, "values": {"sites": {"Hf": {"Vzz_1e21_V_per_m2": -2.5, "asymmetry": 0.0, "Vzz_axis": "along c (towards a neighbouring Hf)", "isotope": "177Hf", "quadrupole_coupling_size_MHz": 204, "highest_NQR_line_MHz": 43.6}, "Ta1": {"Vzz_1e21_V_per_m2": 24.5, "asymmetry": 0.0, "isotope": "181Ta", "quadrupole_coupling_size_MHz": 1879, "highest_NQR_line_MHz": 403}, "Ta2": {"Vzz_1e21_V_per_m2": 6.43, "asymmetry": 0.23, "isotope": "181Ta", "quadrupole_coupling_size_MHz": 493, "highest_NQR_line_MHz": 105}}}, "ground_state": {"method": "r²SCAN", "program": "dft", "energy_above_hull_meV_per_atom": 70, "magnetic_order": "none"}, "notes_on_the_results": {"notes": ["At Ta1 and Ta2, a coarser mesh of k-points may change the gradient by up to a quarter, or by 0.04 × 10²¹ V/m² where it is small."]}, "run_times": {"this_property": ["r²SCAN single point with electric field gradients (12 atoms, 1,008 k-points): 12 s on 16 vCPUs (AMD EPYC).", "r²SCAN single point with electric field gradients (12 atoms, 486 k-points): 33 s on 4 vCPUs (Intel Xeon).", "Together these used 5.4 vCPU-minutes."]}}